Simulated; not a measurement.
{"formula": "CdNpVO6", "space_group": "C2/c", "property": "Mössbauer parameters", "of": {"nucleus": "237Np"}, "method": {"name": "r²SCAN", "program": "dft", "known_error": "In our tests its isomer shifts missed 6 measured ones by 6 mm/s on average, of a range of 92."}, "notes": ["The parameters are for atoms at rest. They are calculated with harder PAW data than usual. Velocities are for the γ ray of 59.54 keV. They are calculated without the U, on the structure and in the magnetic order that r²SCAN+U gave. The coupling is eQVzz, for the ground level's tabulated quadrupole moment Q of +3886 mb (Stone, IAEA, INDC(NDS)-0833, 2021).", "The isomer shift is against NpAl₂, from the density at the nucleus by a straight line that is fitted to the measured shifts of 6 sites. So few sites, of which only one is in a metal, make the known error itself unsure. The one of Np(VI) was missed by 16 mm/s when it was left out of the fit. We haven't compared this nucleus's calculated couplings with measured ones.", "Spin–orbit coupling is left out, which can move the gradients at and beside Np. In our tests it moved some heavy elements' by next to nothing, and Bi's in Bi₂Se₃ by over half.", "The gradients are those of the magnetic state, whose order, uneven filling of the orbitals or slight distortion can give a site a gradient or an asymmetry that the structure's symmetry forbids.", "The remaining notes are on the crystal's structure and ground state.", "The ground state's moments on neptunium are the spins alone, without the orbital moments that spin–orbit coupling brings. The real moments on neptunium, and their order, may be quite different, or they may vanish.", "With spin–orbit coupling a gap in r²SCAN+U is usually too narrow, so it needn't be nearer the real one than the gap without.", "r²SCAN+U can choose the wrong magnetic order, or give one to a crystal that really has none."], "caution": "The crystal's structure or ground state is in some doubt; see the notes after the results.", "structure": {"cell": {"a": 4.678, "b": 11.68, "c": 9.458, "beta": 95.64}, "sites": [["Cd", "4a", 0, 0, 0], ["Np", "4e", 0, 0.3188, 0.25], ["V", "4e", 0, 0.5873, 0.25], ["O", "8f", 0.1583, 0.4914, 0.1437], ["O", "8f", 0.1878, 0.169, 0.6154], ["O", "8f", 0.2309, 0.1576, 0.15]], "relaxed_in": "r²SCAN+U (U = 1 eV on Np and 1 eV on V)", "starting_structure": "a calculated one from the Alexandria database"}, "values": {"sites": {"Np": {"isomer_shift_mm_per_s": -20, "quadrupole_coupling_mm_per_s": null}}}, "ground_state": {"method": "r²SCAN+U", "program": "dft", "energy_above_hull_meV_per_atom": 77, "magnetic_order": "antiferromagnetic", "kind_of_order_is_decided_in_this_method": false}, "notes_on_the_results": {"notes": ["At Np the calculation gives a quadrupole coupling eQVzz of −104.11 mm/s, from Vzz = −53.2 along b and η = 0.86, with Vzz in 10²¹ V/m².", "No quadrupole coupling is given as a value, since the f shell may be partly filled, and this calculation can't be relied on for which of its orbitals are filled.", "No hyperfine field is given, since at Np it usually comes mostly from the 5f electrons' orbital moment, which needs spin–orbit coupling.", "The remaining notes are on the crystal's structure and ground state.", "The crystal's relaxation began in space group P-31c with 18 atoms in the primitive cell, and didn't keep that symmetry.", "The magnetic order is undecided, since a start with parallel spins from this structure ends lower.", "Against the structure on which the magnetic orders were first compared, the lowest one's relaxation strains the crystal by up to 22.9% and shifts atoms by up to 0.80 Å.", "Relaxed from the crystal's structure, a start with parallel spins ends as low or lower, so the magnetic order is in doubt.", "The magnetic order is in doubt, since the runs that ranked the orders may have filled the orbitals differently.", "The electrons with a U may settle in several states, and this is the lowest that a search found in this cell. An order of f orbitals can distort a crystal far more here than it really does.", "The ground state's band edges weren't searched for again with spin–orbit coupling, so its gap with that may be too wide."]}, "run_times": {"this_property": ["r²SCAN single point, 2 runs (36 atoms, spin-polarised): 39 s (16 k-points) and 2.1 min (72 k-points) on 16 vCPUs (Intel Xeon).", "r²SCAN single point with electric field gradients (36 atoms, 72 k-points, spin-polarised, 800 eV cutoff): 4.7 min on 16 vCPUs (Intel Xeon).", "Together these used 2.0 vCPU-hours."]}}